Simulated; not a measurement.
{"formula": "FePtCl6·6H2O", "space_group": "P-1", "property": "orbital make-up of the electronic states", "method": {"name": "r²SCAN+U+rVV10 (U = 2.5 eV on Fe), with Löwdin's projections of the states", "program": "our DFT code", "known_error": "In our tests on eleven compounds of Cr to Ni, VASP's U, which acts on other orbitals than our DFT code's, gave the d states 1 to 9 points more of the valence edge, in one made the lowest empty state another band's, and moved the d states' centre up by up to 0.4 eV and the anion's p down by up to 0.6 in the five where those were compared, while another choice of orbitals often changes a share by 10 to 60% of itself."}, "notes": ["Our DFT code projects the states on free atoms' orbitals, made orthogonal by Löwdin's method, and our own script averages over energy, so counts and shares are approximate.", "A shell's centre is the mean energy of the middle 80% of its filled states, over all its element's atoms, and its marks are the means around their 10% and 90% points. Its count includes its share of the bonds, so a formally empty shell has one too.", "What a shell has below the lowest energy that is counted, as in the 2s bands of N, O and F, is left out, so its count can be short.", "Energies are from the valence-band top, and states are counted down to −12 eV. A shell may have gaps between its marks, so its centre is a mean and needn't be a level. Weight in a distant band can pull a mark far out, and the centre too.", "The U lowers the filled states of the shell that it acts on and raises the empty ones, so these figures depend on its size.", "The shares of the highest filled and the lowest empty state are means over any states that are degenerate with them. Those within 0.3 eV can differ, since a flatter band nearby can outweigh that state.", "The rest of the states lies in shells that aren't named, such as most elements' outer s, or in no orbital, as between the atoms. Most metals' empty p shells aren't projected on, so their neighbours' counts and shares take in part of that weight.", "These states are calculated without spin–orbit coupling, which would split Pt 5d.", "The remaining notes are on the crystal's structure and ground state.", "The crystal's structure is within 0.1 Å of space group R-3.", "In our tests on oxides, the gap in r²SCAN with a U missed measured ones by 0.5 eV on average, and was about as often too wide as too narrow.", "r²SCAN+U+rVV10 can choose the wrong magnetic order, or give one to a crystal that really has none.", "With a U, an order of the d orbitals can distort a crystal far more than it really does."], "caution": "The crystal's structure or ground state is in some doubt; see the notes after the results.", "structure": {"cell": {"a": 6.886, "b": 6.915, "c": 6.921, "alpha": 95.68, "beta": 95.24, "gamma": 95.72}, "sites": [["Fe", "1a", 0, 0, 0], ["Pt", "1h", 0.5, 0.5, 0.5], ["O", "2i", 0.0522, 0.8881, 0.7181], ["O", "2i", 0.1067, 0.2893, 0.9507], ["O", "2i", 0.2894, 0.9477, 0.1085], ["H", "2i", 0.0561, 0.1612, 0.3805], ["H", "2i", 0.1541, 0.8011, 0.7052], ["H", "2i", 0.1583, 0.3861, 0.0598], ["H", "2i", 0.1961, 0.3005, 0.8503], ["H", "2i", 0.3007, 0.8546, 0.2044], ["H", "2i", 0.3882, 0.0579, 0.1515], ["Cl", "2i", 0.2076, 0.5793, 0.3465], ["Cl", "2i", 0.3409, 0.2076, 0.5754], ["Cl", "2i", 0.4229, 0.6539, 0.7937]], "relaxed_in": "r²SCAN+U+rVV10 (U = 2.5 eV on Fe)", "starting_structure": "a calculated one from the Materials Project"}, "values": {"filled_shells": {"Fe 3d": {"electrons_per_atom": 6.2, "centre_eV": -3.17, "lower_mark_eV": -6.4, "upper_mark_eV": -0.2}, "Pt 5d": {"electrons_per_atom": 8.0, "centre_eV": -4.98, "lower_mark_eV": -6.6, "upper_mark_eV": -2.0}, "O 2p": {"electrons_per_atom": 5.0, "centre_eV": -6.0, "lower_mark_eV": -9.3, "upper_mark_eV": -3.0}, "H 1s": {"electrons_per_atom": 0.4, "centre_eV": -8.79, "lower_mark_eV": -9.4, "upper_mark_eV": -5.2}, "Cl 3p": {"electrons_per_atom": 5.4, "centre_eV": -3.48, "lower_mark_eV": -6.2, "upper_mark_eV": -2.2}}, "shares_within_0.3_eV_of_the_valence_band_top_percent": {"Fe 3d": 93, "O 2p": 5, "H 1s": 1, "the rest": 1}, "shares_within_0.3_eV_of_the_conduction_band_bottom_percent": {"Cl 3p": 55, "Pt 5d": 39, "O 2p": 1, "the rest": 5}, "shares_of_the_highest_filled_state_percent": {"Fe 3d": 93, "O 2p": 5, "H 1s": 1, "the rest": 1}, "shares_of_the_lowest_empty_state_percent": {"Cl 3p": 54, "Pt 5d": 39, "O 2p": 1, "H 1s": 1, "the rest": 5}, "other_spins_edge_below_the_valence_band_top_eV": 1.5, "other_spins_edge_above_the_conduction_band_bottom_eV": 0.0, "top_and_bottom_have_opposite_spins": false}, "ground_state": {"method": "r²SCAN+U+rVV10", "program": "our DFT code", "energy_above_hull_meV_per_atom": 0, "magnetic_order": "ferromagnetic", "kind_of_order_is_decided_in_this_method": false}, "notes_on_the_results": {"notes": ["The remaining notes are on the crystal's structure and ground state.", "The crystal's relaxation began in space group R-3 with 26 atoms in the primitive cell, and didn't keep that symmetry.", "The magnetic order is undecided, since the lowest states are too close to rank with confidence.", "The electrons with a U may settle in several states, and this is the lowest that a search found in this cell."]}, "run_times": {"this_property": ["Our DFT code, r²SCAN+U+rVV10 single point with density of states (26 atoms, 5×5×5 k-mesh, 8×8×8 k-mesh for the density of states, spin-polarised): 3.7 min on 16 vCPUs (Intel Xeon)."]}}